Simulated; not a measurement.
{"material": "amorphous Mg₀.₆Al₀.₄O₁.₂ on 3C-SiC", "family": "amorphous insulators on silicon, germanium and other cubic channels", "design": {"channel": "3C-SiC", "host": "Mg", "guest": "Al", "share": 0.4, "nitrogen": 0}, "what": "one cell of amorphous Mg₀.₆Al₀.₄O₁.₂", "formula": "Al24Mg36O72", "method": "Quenched from the melt with the learned potential PET-MAD, which also gave the vibrations, and relaxed with its cell in r²SCAN (our DFT code). The gap with vibrations is from one snapshot, so its difference from the gap at rest is noisy. A gap is at Γ. It passes over one filled level for every 20 anions, and up to as many empty ones that are spread over fewer than ten atoms. The optical permittivity is from r²SCAN in VASP.", "check_against_measurements": {"summary": "This method failed its check, against internal photoemission from one group on 12 channels and photoemission from seven groups on silicon. Between channels, a change in the insulator's conduction edge over the channel's valence edge was 0.68 eV off (root mean square), where 0.5 was allowed and predicting no change gives 0.70. A change of insulator was 0.69 eV off for electrons, against 0.64, and 0.87 for holes, against 0.92. Without silica, both were about twice as far off as predicting no change. Against internal photoemission, the conduction edges of insulators other than silica lay 0.5 eV too low on silicon, on average, and 0.5 eV too high on germanium. Barriers for holes were 0.7 eV too high on average, and Al₂O₃'s and HfO₂'s on silicon 0.9 to 2.3 eV too high. Nine of the alloy channels weren't compared, SiGe among them. The channel's gap, which the barrier for electrons subtracts, is unchecked, as are the density, the permittivity and the bonds.", "properties": {}}, "caveats": ["By our own rule, a cell is partly crystallised if its cations' strongest Bragg peak is over half a perfect crystal's. Glassy ones have 0.15 to 0.4 of it, and some lie between.", "The hybrid's gaps of these glasses can miss those of real films by about 2 eV either way. Silica's is 9.9 eV against a measured 8.9 (Afanas'ev and Stesmans, 2000)."], "quench_ps": 14.7, "partly_crystallised": false, "density_g_cm3": 2.764, "optical_permittivity_zz": 2.668, "gap_ev": {"r2scan": 3.707, "hse06": 4.74, "dielectric_dependent_pbe0": 6.683, "dielectric_dependent_pbe0_with_vibrations": 6.444}, "cations": {"Al": {"anions_around": 4.125, "median_bond_angstrom": 1.77}, "Mg": {"anions_around": 4.444, "median_bond_angstrom": 2.018}}, "largest_force_left_ev_angstrom": 0.041, "structure_from_learned_potential": {"lattice_angstrom": [[11.69, 0.0, 0.0], [0.0, 11.69, 0.0], [0.0, 0.0, 11.69]], "sites_fractional": [["Mg", 0.6022, 0.7805, 0.7252], ["Al", 0.1261, 0.6663, 0.321], ["O", 0.4492, 0.8312, 0.7426], ["O", 0.2517, 0.422, 0.5004], ["O", 0.599, 0.2284, 0.8792], ["O", 0.5877, 0.4954, 0.4759], ["Mg", 0.7726, 0.0708, 0.331], ["Mg", 0.1211, 0.8632, 0.9956], ["Al", 0.4784, 0.1791, 0.9564], ["O", 0.3428, 0.2362, 0.909], ["O", 0.9212, 0.6366, 0.6499], ["Al", 0.9829, 0.2656, 0.3113], ["O", 0.8288, 0.4301, 0.5146], ["Mg", 0.8725, 0.6209, 0.163], ["O", 0.2419, 0.0102, 0.4448], ["O", 0.4315, 0.2768, 0.6061], ["Mg", 0.5454, 0.2022, 0.2431], ["O", 0.8606, 0.2065, 0.3648], ["Al", 0.566, 0.8974, 0.2762], ["O", 0.4689, 0.0205, 0.9774], ["O", 0.957, 0.2422, 0.6453], ["O", 0.9617, 0.5208, 0.0562], ["O", 0.0348, 0.0259, 0.4917], ["Al", 0.2368, 0.9771, 0.8024], ["O", 0.7467, 0.3879, 0.0393], ["O", 0.0945, 0.4885, 0.8687], ["O", 0.794, 0.5065, 0.2627], ["Mg", 0.8297, 0.2198, 0.5298], ["Mg", 0.4329, 0.8531, 0.9068], ["O", 0.8335, 0.7632, 0.8523], ["Mg", 0.8035, 0.914, 0.7689], ["Mg", 0.7982, 0.8064, 0.0322], ["Al", 0.8725, 0.0109, 0.9765], ["O", 0.658, 0.8584, 0.3892], ["O", 0.0583, 0.6039, 0.444], ["Al", 0.6853, 0.4009, 0.548], ["Mg", 0.0348, 0.3441, 0.7903], ["Al", 0.056, 0.5939, 0.5905], ["Mg", 0.3247, 0.9987, 0.0625], ["Mg", 0.7603, 0.2356, 0.9381], ["O", 0.3078, 0.0446, 0.2204], ["O", 0.5086, 0.5265, 0.1792], ["Mg", 0.3714, 0.4364, 0.6163], ["Al", 0.2587, 0.8854, 0.2438], ["O", 0.4489, 0.6973, 0.9696], ["Mg", 0.3251, 0.4132, 0.9173], ["Al", 0.7882, 0.7991, 0.3398], ["Al", 0.7876, 0.3715, 0.1914], ["O", 0.6194, 0.0421, 0.2413], ["Mg", 0.0092, 0.1139, 0.7427], ["O", 0.4933, 0.5179, 0.6994], ["Mg", 0.2791, 0.6919, 0.9751], ["O", 0.514, 0.0424, 0.5356], ["O", 0.2476, 0.5192, 0.0419], ["Al", 0.186, 0.4348, 0.3665], ["O", 0.9027, 0.0305, 0.8311], ["O", 0.2767, 0.3393, 0.2862], ["O", 0.9294, 0.323, 0.1841], ["O", 0.7323, 0.6458, 0.0333], ["O", 0.651, 0.9348, 0.7047], ["O", 0.2024, 0.2008, 0.5676], ["Mg", 0.4866, 0.9893, 0.6949], ["O", 0.5732, 0.8331, 0.143], ["Al", 0.9003, 0.9615, 0.4978], ["Mg", 0.2282, 0.2017, 0.2048], ["Mg", 0.9816, 0.2415, 0.0518], ["Al", 0.1007, 0.5516, 0.0072], ["Al", 0.5469, 0.6001, 0.5801], ["O", 0.0988, 0.6959, 0.9567], ["O", 0.8124, 0.7786, 0.1964], ["Mg", 0.0826, 0.3226, 0.5563], ["Al", 0.746, 0.6428, 0.8841], ["O", 0.0531, 0.4563, 0.657], ["O", 0.2031, 0.0298, 0.9454], ["O", 0.9592, 0.9036, 0.0422], ["O", 0.1477, 0.2337, 0.0619], ["O", 0.3438, 0.0604, 0.7394], ["Mg", 0.5702, 0.3732, 0.7856], ["Mg", 0.3164, 0.7317, 0.7108], ["O", 0.2744, 0.3973, 0.7484], ["O", 0.2602, 0.838, 0.8552], ["O", 0.1309, 0.211, 0.8115], ["Mg", 0.3172, 0.2728, 0.4525], ["Al", 0.475, 0.5891, 0.8527], ["Al", 0.1136, 0.0318, 0.3583], ["Mg", 0.6182, 0.4847, 0.3068], ["O", 0.3182, 0.5992, 0.8254], ["O", 0.268, 0.8418, 0.0956], ["O", 0.128, 0.9939, 0.6989], ["Mg", 0.5688, 0.3943, 0.0732], ["Mg", 0.9712, 0.8547, 0.2077], ["O", 0.8293, 0.6858, 0.4272], ["O", 0.6119, 0.6537, 0.8285], ["Al", 0.8686, 0.4469, 0.9653], ["O", 0.2319, 0.7706, 0.3433], ["Mg", 0.9758, 0.6672, 0.8272], ["O", 0.9166, 0.317, 0.9077], ["O", 0.0945, 0.1663, 0.3], ["Mg", 0.2961, 0.2259, 0.7165], ["Mg", 0.395, 0.0367, 0.3877], ["O", 0.6695, 0.6886, 0.6042], ["O", 0.8471, 0.5363, 0.846], ["O", 0.2157, 0.5531, 0.283], ["Mg", 0.8581, 0.4701, 0.6803], ["O", 0.7848, 0.0556, 0.5065], ["Mg", 0.9, 0.5267, 0.3988], ["O", 0.8503, 0.1398, 0.0445], ["Mg", 0.5642, 0.6726, 0.0908], ["Al", 0.1939, 0.5244, 0.7601], ["O", 0.7353, 0.9462, 0.9728], ["O", 0.4923, 0.4527, 0.9231], ["Mg", 0.6601, 0.9535, 0.5391], ["Mg", 0.334, 0.4859, 0.1872], ["O", 0.4523, 0.1957, 0.3852], ["O", 0.6595, 0.257, 0.5168], ["O", 0.4888, 0.241, 0.0924], ["O", 0.4194, 0.6769, 0.5537], ["O", 0.0186, 0.6922, 0.2244], ["O", 0.4247, 0.8824, 0.3281], ["O", 0.8549, 0.8591, 0.5986], ["O", 0.6509, 0.3313, 0.2392], ["Al", 0.8158, 0.7152, 0.5732], ["Al", 0.5258, 0.1938, 0.5206], ["O", 0.8806, 0.9227, 0.3508], ["Mg", 0.3712, 0.7571, 0.4234], ["Al", 0.2025, 0.1814, 0.9367], ["O", 0.1648, 0.6508, 0.6755], ["O", 0.1106, 0.9314, 0.2518], ["Al", 0.1682, 0.0547, 0.5684], ["O", 0.7027, 0.4081, 0.6967], ["Mg", 0.6107, 0.9815, 0.0698], ["O", 0.0459, 0.3772, 0.3928]]}, "structure_after_r2scan": {"lattice_angstrom": [[11.446, -0.156, -0.229], [-0.156, 11.938, 0.126], [-0.229, 0.126, 11.767]], "sites_fractional": [["Mg", 0.5691, 0.7679, 0.6876], ["Al", 0.1291, 0.6606, 0.3206], ["O", 0.4287, 0.8364, 0.7389], ["O", 0.2621, 0.4197, 0.4932], ["O", 0.5915, 0.2319, 0.8768], ["O", 0.5886, 0.4823, 0.4728], ["Mg", 0.7748, 0.0658, 0.3303], ["Mg", 0.1193, 0.8587, 0.9979], ["Al", 0.4756, 0.1786, 0.9576], ["O", 0.3396, 0.238, 0.9093], ["O", 0.9387, 0.6371, 0.6531], ["Al", 0.9846, 0.2598, 0.3089], ["O", 0.8294, 0.4444, 0.5221], ["Mg", 0.8742, 0.6225, 0.1582], ["O", 0.2479, 0.019, 0.4548], ["O", 0.4389, 0.2758, 0.6096], ["Mg", 0.544, 0.2041, 0.2435], ["O", 0.8614, 0.2011, 0.3643], ["Al", 0.5601, 0.9009, 0.2744], ["O", 0.4698, 0.0236, 0.9818], ["O", 0.9571, 0.2367, 0.6414], ["O", 0.9586, 0.5218, 0.051], ["O", 0.0377, 0.0269, 0.4931], ["Al", 0.2414, 0.9846, 0.8122], ["O", 0.7418, 0.3899, 0.0388], ["O", 0.0837, 0.4984, 0.8579], ["O", 0.7971, 0.5077, 0.2583], ["Mg", 0.8332, 0.2039, 0.5271], ["Mg", 0.4464, 0.8528, 0.9068], ["O", 0.8403, 0.7641, 0.8547], ["Mg", 0.801, 0.902, 0.7609], ["Mg", 0.8041, 0.8074, 0.03], ["Al", 0.8696, 0.0098, 0.9696], ["O", 0.6562, 0.8581, 0.3858], ["O", 0.0551, 0.5989, 0.4395], ["Al", 0.6896, 0.3885, 0.5449], ["Mg", 0.0171, 0.344, 0.778], ["Al", 0.0627, 0.586, 0.5853], ["Mg", 0.3261, 0.9949, 0.0689], ["Mg", 0.754, 0.2397, 0.9346], ["O", 0.3108, 0.0481, 0.2225], ["O", 0.5084, 0.5271, 0.1793], ["Mg", 0.3723, 0.4296, 0.6173], ["Al", 0.2618, 0.8808, 0.2539], ["O", 0.4497, 0.6996, 0.9738], ["Mg", 0.3251, 0.4119, 0.9218], ["Al", 0.7857, 0.7998, 0.3369], ["Al", 0.7886, 0.3752, 0.1895], ["O", 0.6169, 0.0434, 0.2419], ["Mg", 0.0075, 0.1116, 0.7427], ["O", 0.4885, 0.5233, 0.6949], ["Mg", 0.2807, 0.6926, 0.9901], ["O", 0.5114, 0.0447, 0.5355], ["O", 0.2461, 0.5133, 0.0414], ["Al", 0.1885, 0.4294, 0.3615], ["O", 0.8983, 0.023, 0.8251], ["O", 0.2774, 0.3388, 0.2829], ["O", 0.9271, 0.3185, 0.1818], ["O", 0.7283, 0.6521, 0.0294], ["O", 0.6442, 0.9145, 0.6899], ["O", 0.2041, 0.2038, 0.5734], ["Mg", 0.483, 0.9878, 0.6916], ["O", 0.5649, 0.8371, 0.1449], ["Al", 0.9033, 0.9568, 0.4971], ["Mg", 0.2303, 0.2003, 0.2038], ["Mg", 0.9777, 0.2471, 0.0472], ["Al", 0.0995, 0.5485, 0.9998], ["Al", 0.5698, 0.5826, 0.5801], ["O", 0.1007, 0.6939, 0.959], ["O", 0.81, 0.7767, 0.196], ["Mg", 0.0826, 0.3204, 0.5551], ["Al", 0.736, 0.6554, 0.8805], ["O", 0.0754, 0.4523, 0.6509], ["O", 0.2039, 0.0359, 0.9494], ["O", 0.9598, 0.9064, 0.044], ["O", 0.146, 0.2362, 0.0612], ["O", 0.3505, 0.0663, 0.7479], ["Mg", 0.5587, 0.3752, 0.7845], ["Mg", 0.2866, 0.7447, 0.7438], ["O", 0.2829, 0.3983, 0.7538], ["O", 0.2561, 0.847, 0.8713], ["O", 0.1208, 0.2172, 0.8159], ["Mg", 0.3179, 0.2712, 0.4535], ["Al", 0.4698, 0.5941, 0.8554], ["Al", 0.1176, 0.0323, 0.3631], ["Mg", 0.6197, 0.4805, 0.3061], ["O", 0.3123, 0.6016, 0.8331], ["O", 0.2646, 0.8415, 0.1071], ["O", 0.1308, 0.999, 0.7045], ["Mg", 0.5661, 0.3974, 0.0736], ["Mg", 0.974, 0.854, 0.2109], ["O", 0.8277, 0.6903, 0.4279], ["O", 0.5982, 0.673, 0.8223], ["Al", 0.8588, 0.4512, 0.9599], ["O", 0.2399, 0.7613, 0.3514], ["Mg", 0.9747, 0.6609, 0.8286], ["O", 0.9064, 0.3263, 0.9039], ["O", 0.0952, 0.1617, 0.2976], ["Mg", 0.2978, 0.228, 0.7249], ["Mg", 0.3963, 0.0418, 0.3861], ["O", 0.7054, 0.6493, 0.6275], ["O", 0.8272, 0.5437, 0.8455], ["O", 0.2131, 0.5491, 0.2802], ["Mg", 0.8152, 0.5114, 0.6802], ["O", 0.7858, 0.0456, 0.5036], ["Mg", 0.8927, 0.5343, 0.3997], ["O", 0.849, 0.1377, 0.0313], ["Mg", 0.567, 0.6763, 0.0969], ["Al", 0.1944, 0.5187, 0.7538], ["O", 0.7304, 0.9408, 0.9731], ["O", 0.4941, 0.4586, 0.9222], ["Mg", 0.6522, 0.9521, 0.5307], ["Mg", 0.3323, 0.4835, 0.1894], ["O", 0.4535, 0.1996, 0.3865], ["O", 0.6676, 0.248, 0.516], ["O", 0.4882, 0.2429, 0.0906], ["O", 0.4915, 0.7025, 0.5428], ["O", 0.0213, 0.6956, 0.2214], ["O", 0.4202, 0.8882, 0.3311], ["O", 0.8652, 0.8553, 0.5996], ["O", 0.6515, 0.3337, 0.2398], ["Al", 0.8315, 0.7148, 0.5735], ["Al", 0.527, 0.1932, 0.524], ["O", 0.8816, 0.9215, 0.3501], ["Mg", 0.3862, 0.7597, 0.4328], ["Al", 0.1975, 0.1837, 0.9396], ["O", 0.1804, 0.6453, 0.6619], ["O", 0.1153, 0.9268, 0.2677], ["Al", 0.1724, 0.0595, 0.5746], ["O", 0.6885, 0.4033, 0.6915], ["Mg", 0.6147, 0.9831, 0.0729], ["O", 0.0498, 0.3677, 0.3912]]}, "run_times": ["r²SCAN and HSE06 on the channel's crystal in our DFT code (8 atoms): 9 s on 16 vCPUs (AMD EPYC).", "melt, quench and vibrations of the glass with PET-MAD, 6 runs (132 atoms): 1,480 to 3,333 s each on 4 vCPUs (AMD EPYC, Intel Xeon).", "r²SCAN relaxation of the glass in our DFT code, 6 runs (132 atoms): 103 to 296 s each on 16 vCPUs (AMD EPYC).", "levels of the glass in our DFT code, once with HSE06 and twice with dielectric-dependent PBE0, 6 runs (132 atoms): 271 to 443 s each on 16 vCPUs (AMD EPYC).", "melt and quench of the insulator on the channel with PET-MAD, 10 runs (249 atoms): 792 to 1,650 s each on 16 vCPUs (AMD EPYC, Intel Xeon).", "r²SCAN relaxation of the stack in our DFT code, 10 runs (249 atoms): 67 to 174 s each on 16 vCPUs (AMD EPYC, Intel Xeon)."]}